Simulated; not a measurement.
{"formula": "PdSnS4", "space_group": "P2/m", "property": "orbital make-up of the electronic states", "method": {"name": "r²SCAN+rVV10, with Löwdin's projections of the states", "program": "our DFT code", "known_error": "In our tests on 61 crystals, our DFT code and VASP agreed within 0.05 eV on a centre and 1 point on a share nine times in ten, but another choice of orbitals often changes a share by 10 to 60% of itself, and typically moves a centre by 0.1 eV, or by 0.3 for an early metal's d and 0.7 for a metal's p."}, "notes": ["Our DFT code projects the states on free atoms' orbitals, made orthogonal by Löwdin's method, and our own script averages over energy, so counts and shares are approximate.", "A shell's centre is the mean energy of the middle 80% of its filled states, over all its element's atoms, and its marks are the means around their 10% and 90% points. Its count includes its share of the bonds, so a formally empty shell has one too.", "Energies are from the valence-band top, and states are counted down to −12 eV, or −17 for Sn 5s, Sn 5p and S 3p. A shell may have gaps between its marks, so its centre is a mean and needn't be a level. Weight in a distant band can pull a mark far out, and the centre too.", "The shares of the highest filled and the lowest empty state are means over any states that are degenerate with them. Those within 0.3 eV can differ, since a flatter band nearby can outweigh that state.", "The rest of the states lies in shells that aren't named, such as most elements' outer s, or in no orbital, as between the atoms. Most metals' empty p shells aren't projected on, so their neighbours' counts and shares take in part of that weight.", "These states are calculated without spin–orbit coupling, which would split Sn 5p."], "caution": "The crystal's structure or ground state is in some doubt; see the notes after the results.", "values": {"filled_shells": {"Pd 4d": {"electrons_per_atom": 8.5, "centre_eV": -3.96, "lower_mark_eV": -5.4, "upper_mark_eV": -1.9}, "Sn 5s": {"electrons_per_atom": 1.2, "centre_eV": -7.78, "lower_mark_eV": -13.8, "upper_mark_eV": -4.0}, "Sn 5p": {"electrons_per_atom": 2.0, "centre_eV": null, "lower_mark_eV": null, "upper_mark_eV": -1.7}, "S 3p": {"electrons_per_atom": 4.5, "centre_eV": -2.56, "lower_mark_eV": -5.5, "upper_mark_eV": -0.5}}, "shares_within_0.3_eV_of_the_valence_band_top_percent": {"S 3p": 94, "Pd 4d": 4, "the rest": 2}, "shares_within_0.3_eV_of_the_conduction_band_bottom_percent": {"S 3p": 58, "Pd 4d": 31, "Sn 5p": 2, "Sn 5s": 1, "the rest": 9}, "shares_of_the_highest_filled_state_percent": {"S 3p": 98, "the rest": 1}, "shares_of_the_lowest_empty_state_percent": {"S 3p": 55, "Pd 4d": 33, "Sn 5p": 2, "the rest": 10}}, "structure": {"cell": {"a": 6.178, "b": 3.593, "c": 6.079, "beta": 108.07}, "sites": [["Pd", "1a", 0, 0, 0], ["Sn", "1e", 0.5, 0.5, 0], ["S", "2m", 0.2414, 0, 0.7563], ["S", "2n", 0.2165, 0.5, 0.2279]], "relaxed_in": "r²SCAN+rVV10", "starting_structure": "a calculated one from the Alexandria database"}, "ground_state": {"method": "r²SCAN+rVV10", "program": "our DFT code", "energy_above_hull_meV_per_atom": 54, "magnetic_order": "none"}, "notes_on_the_results": {"notes": ["Part of Sn 5p lies far down, among the s bands, which pull its lower mark down to −13.1 eV, and can pull its centre too, which comes out at −6.23 eV, so neither is given as a value.", "The remaining notes are on the crystal's structure and ground state.", "In r²SCAN+rVV10, a gap as narrow as this crystal's is often half the real one, or less."]}, "run_times": {"this_property": ["Our DFT code, r²SCAN+rVV10 single point with density of states (6 atoms, 200 k-points, 1,600-point k-mesh for the density of states): 13 s on 16 vCPUs (AMD EPYC)."]}}